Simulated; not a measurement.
{"formula": "Sr2MgSi2O7", "space_group": "P-42_1m", "property": "relaxed structure and ground state", "method": {"name": "r²SCAN+D4", "program": "dft", "in_general": "The crystal is relaxed with density functional theory in a plane-wave PAW code, using r²SCAN+D4, with spin. That is r²SCAN, a meta-GGA functional, with the D4 correction for dispersion forces. DFT starts from a learned potential's guess (PET-MAD or PET-OMat) where that lies near the starting structure, and from the starting structure too where the guess goes far. A few collinear magnetic orders are tried wherever a moment survives, and the relaxation keeps the starting symmetry unless such an order lowers it. All this is at 0 K, for perfectly ordered crystals, without zero-point energy, spin–orbit coupling or a Hubbard U. D4 adds an attraction between pairs of atoms, whose strength goes by their elements, their numbers of neighbours and their estimated charges, and a term for triples. For many elements the pairs' strength can change abruptly with the number of neighbours, which put steps of up to 40 meV per atom in the energies of their measured crystals as we scaled the cells. Such steps turned up with Be, Na, Mg, K, Ca, Cr, Mn, Fe, Co, Ni, Rb, Sr, Tc, Ru, Pd, In, Sn, Cs, Ba, Eu, Re, Os, Tl and Pb, though seldom with some of them. Smaller ones, of up to about 7 meV per atom, also turned up with some of the other elements, most often Mo and W."}, "notes": ["The dispersion term of r²SCAN+D4 can change abruptly with an atom's number of neighbours. As we scaled measured crystals' cells, this put steps of up to 29 meV per atom in the energies of some with Mg, and of up to 14 meV per atom in the energies of some with Sr. We didn't check this crystal or its elements' references for such a step. One could make its cell and energy wrong."], "structure": {"cell": {"a": 7.992, "c": 5.148}, "sites": [["Sr", "4e", 0.1652, 0.6652, 0.4922], ["Mg", "2a", 0, 0, 0], ["Si", "4e", 0.361, 0.861, 0.0563], ["O", "2c", 0, 0.5, 0.8369], ["O", "4e", 0.3599, 0.8599, 0.7448], ["O", "8f", 0.0793, 0.1895, 0.801]], "relaxed_in": "r²SCAN+D4", "starting_structure": "a measured one from the Crystallography Open Database", "before_relaxation": {"space_group": "P-42_1m", "cell": {"a": 8.011, "c": 5.164}, "sites": [["Sr", "4e", 0.1659, 0.6659, 0.4926], ["Mg", "2a", 0, 0, 0], ["Si", "4e", 0.3647, 0.8647, 0.0542], ["O", "2c", 0, 0.5, 0.842], ["O", "4e", 0.3616, 0.8616, 0.7494], ["O", "8f", 0.0788, 0.1947, 0.8111]]}}, "values": {"volume_Å3_per_atom": 13.7, "density_g_per_cm3": 3.71, "formation_energy_eV_per_atom": -3.284, "band_gap_eV": 5.3, "least_direct_gap_eV": 5.58, "magnetic_order": "none"}, "measured": ["Measured at 293 K: a = 8.011 Å and c = 5.164 Å (Endo et al., Inorganic Chemistry, 2010; COD 4317123). The relaxed volume is 0.8% smaller. In the measured cell, the relaxed fractional coordinates put every atom within 0.07 Å of its measured place."], "notes_on_the_results": {"notes": ["Relaxed Sr₂MgSi₂O₇: space group P-42_1m, 24 atoms in the primitive cell, 13.70 Å³ per atom, 3.71 g/cm³", "Neighbours: Sr has 8 O at 2.55 to 2.77 Å. Mg has 4 O at 1.94 Å [MgO₄ tetrahedron, angles 106 to 116°]. Si has 4 O (1 at 1.60, 2 at 1.63 and 1 at 1.66 Å) [SiO₄ tetrahedron, angles 103 to 117°]. O1 has 2 Si at 1.66 Å (141° apart) and 2 Sr at 2.58 Å. O2 has 1 Si at 1.60 Å and 3 Sr (1 at 2.56 and 2 at 2.74 Å). O3 has 1 Si at 1.63 Å, 1 Mg at 1.94 Å and 2 Sr at 2.55 and 2.77 Å. The shortest Mg–Si distance is 3.11 Å, Si–Si 3.14 Å, Sr–Si 3.15 Å, Sr–Sr 3.73 Å and Sr–Mg 3.91 Å.", "Formation energy: −3.284 eV per atom, from fcc Sr (space group Fm-3m, ferromagnetic in r²SCAN+D4, unlike the real metal; the moments lower it by about 8 meV per atom), hcp Mg (space group P6_3/mmc), Si (space group Fd-3m) and O₂ molecules.", "Magnetism: no moments survive from a start with parallel spins.", "Band gap (r²SCAN+D4): 5.30 eV, indirect, from Z to Γ. The least direct gap is 5.58 eV, at Γ."]}, "run_times": {"this_calculation": ["r²SCAN+D4 single point, 2 runs (24 atoms): 40 s (175 k-points) and 44 s (24 k-points, spin-polarised) on 4 vCPUs (AMD EPYC).", "r²SCAN+D4 relaxation (24 atoms, 24 k-points, 6 steps): 16 s on 4 vCPUs (AMD EPYC).", "r²SCAN+D4 single point with band energies (24 atoms, 24 k-points, bands at 39 k-points): 10 s on 16 vCPUs (AMD EPYC).", "r²SCAN+D4 single point with band energies (24 atoms, 24 k-points, bands at 13 k-points): 33 s on 4 vCPUs (AMD EPYC).", "Together these used 12 vCPU-minutes."]}}